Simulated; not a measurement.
{"formula": "Ge2TeSe", "space_group": "R-3m", "property": "band gap", "method": {"name": "HSE06, without phonons or spin–orbit coupling, but for the values that name the coupling", "program": "dft"}, "notes": ["The change that spin–orbit coupling makes to the gap is from HSE06 made self-consistent with it.", "In our tests on 16 gaps under 4 eV, HSE06 with the coupling was 0.2 eV narrower than measured on average, and it can be 1 eV narrower in an ionic crystal.", "Coordinates of k are in the reciprocal axes of the conventional cell.", "The remaining notes are on the crystal's structure and ground state.", "The ground state's two gaps alone don't show whether spin–orbit coupling has inverted the bands."], "values": {"band_gap_eV": 0.53, "gap_type": "direct", "valence_top_at": "zone-boundary point k = (0, 0.5, 1)", "conduction_bottom_at": "zone-boundary point k = (0, 0.5, 1)", "least_direct_gap_eV": 0.53, "band_gap_with_spin_orbit_eV": 0.43, "least_direct_gap_with_spin_orbit_eV": 0.43}, "structure": {"cell": {"a": 4.108, "c": 20.021}, "sites": [["Ge", "6c", 0, 0, 0.2447], ["Te", "3a", 0, 0, 0], ["Se", "3b", 0, 0, 0.5]], "relaxed_in": "r²SCAN", "starting_structure": "a calculated one from the Materials Project"}, "ground_state": {"method": "r²SCAN", "program": "dft", "energy_above_hull_meV_per_atom": 97, "band_gap_eV": 0.28, "band_gap_with_spin_orbit_eV": 0.15, "magnetic_order": "none"}, "notes_on_the_results": {"on_the_method": {"known_error": "In our tests on 27 semiconductors to which it gave under 1 eV, HSE06 missed the measured gap by 0.2 eV on average."}}, "run_times": {"this_property": ["HSE06 single point with band energies, 2 runs (4 atoms, 196 k-points, bands at 5 k-points): 37 to 39 s each on 16 vCPUs (AMD EPYC).", "HSE06+SOC single point with band energies, 2 runs (4 atoms, 196 k-points): 91 s (bands at 1 k-point) and 3.8 min (bands at 5 k-points) on 16 vCPUs (AMD EPYC).", "Together these used 1.8 vCPU-hours."]}}